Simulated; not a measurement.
{"material": "amorphous SiO₂/largely crystalline HfO₂ with an oxide layer of 50% Ga and 50% Gd", "family": "dipole layers between amorphous silica and largely crystalline hafnia", "design": {"dopant": "Ga", "codopant": "Gd", "share": 50}, "added_cations_1e14_per_cm2": {"Ga": 3.63, "Gd": 3.63}, "method": "Learned potentials made this structure. NEP89 quenched the two films, and PET-MAD relaxed them, and then, with every mass set to 25 u, melted the middle of the stack at 5000 K, held it at 3200 K for 4.5 ps, cooled it to 1400 K in 9 ps and then to 100 K, and relaxed it. r²SCAN in VASP at 420 eV (PAW, Γ point, dipole correction) then relaxed it for up to 12 steps, towards 0.12 eV/Å. Atoms tagged 0 stayed where the potentials put them, and those tagged 2 moved as one body. A threshold shift is the vacuum step of a blank, which is the same stack with a layer of HfO₂, less this stack's. The learned potential is poor for open 4f shells, so it melted Y in place of Gd, and only the DFT relaxation tells the two apart. There Gd is trivalent, with its 4f electrons held in the core, so their levels are left out of the gap. Our DFT code has no PAW file of Eu, Gd or Yb with 4f in the core, so VASP calculated these cells. The undoped ones are our DFT code's.", "check_against_measurements": "This method missed its check: for six elements, differences between mean shifts were 0.32 V off, where 0.25 was allowed and predicting no change gives 0.44. That supports a large change's direction, and not its size. The other quantities are unchecked. No measured shift was compared for Ga. Measured with Gd alone, in other stacks: about −0.35 V from a cap of unknown dose, though +0.11 V without the gate's silicon overlayer (Caraveo-Frescas et al., Applied Physics Letters, 2012).", "limits": "There is no silicon channel, gate metal or fixed charge, and the layer was put at the interface by hand. The potentials have no explicit long-range electrostatics. PET-MAD's energies favour large dipoles more than r²SCAN's do, so it probably exaggerates differences between layers. The slab's free faces can set its gap. The melt's height is fixed by an assumed volume for each oxide, which the added thickness mostly repeats.", "note": "This is one small glass. Its step scatters from glass to glass by 0.6 to 1.2 V, depending on the layer, so only the mean of many is a prediction. A state's shares are of its weight inside VASP's PAW spheres, and another division would give other shares.", "zero_of_the_shifts": "The blank only adds HfO₂ to HfO₂, which should shift nothing, yet its vacuum step lies 0.26 ± 0.05 V from that of the stack with no layer, for an unknown cause. So the zero of these shifts is unsure by about that much, and those from the blank were mostly more negative than the measured ones. This layer's mean shift is negative from the blank and positive from the stack with no layer, so the calculation doesn't show which way it moves a threshold.", "threshold_shift_of_all_cells_V": {"mean": -0.247, "standard_error": 0.072, "cells": 127, "mean_from_the_stack_with_no_layer": 0.017}, "r2SCAN": {"vacuum_step_hafnia_less_silica_eV": -0.2, "slab_gap_eV": 3.967, "highest_filled_state_shares": {"Si": 0.0, "O": 0.93, "Hf": 0.07, "Ga": 0.0, "Gd": 0.0}, "lowest_empty_state_shares": {"Si": 0.07, "O": 0.38, "Hf": 0.22, "Ga": 0.22, "Gd": 0.12}, "threshold_shift_V": -1.641, "largest_force_left_eV_per_angstrom": 0.138, "dopants": {"Ga": {"effective_coordination_number": 4.08, "oxygen_bond_angstrom": 1.875, "share_of_its_oxygens_on_Si": 0.47, "share_of_its_oxygens_on_Hf": 0.27}, "Gd": {"effective_coordination_number": 5.02, "oxygen_bond_angstrom": 2.286, "share_of_its_oxygens_on_Si": 0.32, "share_of_its_oxygens_on_Hf": 0.58}}, "Si_O_Si_bridges": 43, "oxygens_on_one_Si": 10, "O_O_bonds": 0}, "structure_from_the_learned_potentials": {"cell_angstrom": [10.5, 10.5, 29.0], "elements": "Si O O O O Si Si O O O Si O Si O O Si Si O Si Si O O O O O O O Si O O Si O O O O O O O Si O Si Si O O Si O Si O O O O Si O O O O Si O O O Si O O Si O O Si O O Si Si Si O O O O Hf O O Hf Hf O O O O O Hf O O O O O Hf O O O Hf O O O O O O Hf O O Hf Hf Hf O O O O O Hf O O Hf Hf Hf O O Hf O O Hf O O O O Hf Hf O O Hf O Hf O Hf Hf O Hf Hf O O O O Ga O O Gd O O Gd Gd Gd O Ga Ga Ga O O O O", "tags": "11111010010010001101010101001101001111001001101010010010000111100101101111211121121112111212112221221111212212122111111222222121212211222212222211111111111111111111", "positions_angstrom": [[8.959, 4.682, 11.538], [6.66, 8.094, 12.611], [2.15, 8.432, 10.868], [3.679, 4.216, 16.888], [10.315, 5.953, 15.653], [1.683, 9.349, 5.937], [9.095, 7.071, 9.57], [3.358, 4.165, 8.532], [4.925, 0.256, 5.694], [8.664, 8.509, 10.254], [9.61, 0.079, 6.121], [5.833, 0.377, 8.161], [4.951, 2.431, 10.965], [0.012, 7.313, 8.813], [5.95, 8.423, 5.365], [5.747, 9.278, 8.431], [7.948, 2.011, 10.013], [2.368, 3.594, 12.179], [7.364, 8.308, 6.209], [3.946, 0.333, 12.881], [2.105, 6.207, 7.78], [7.088, 2.555, 13.915], [8.967, 1.576, 5.943], [7.897, 4.908, 12.741], [4.511, 8.769, 7.486], [5.684, 8.73, 9.976], [7.072, 8.589, 7.792], [4.584, 9.181, 5.891], [0.017, 9.669, 11.781], [3.992, 10.414, 14.416], [1.116, 0.447, 8.242], [5.042, 10.102, 11.966], [8.209, 4.13, 6.633], [3.106, 8.949, 5.214], [6.658, 9.744, 14.877], [2.042, 6.216, 12.254], [8.79, 0.688, 10.404], [6.39, 1.814, 10.463], [8.014, 2.541, 6.865], [8.266, 6.064, 8.533], [7.516, 9.014, 13.681], [0.682, 6.831, 7.408], [0.907, 7.991, 6.33], [8.145, 10.053, 12.584], [5.489, 8.602, 11.606], [1.533, 2.036, 8.227], [9.001, 9.813, 11.228], [8.243, 2.182, 8.437], [1.437, 4.957, 10.091], [2.145, 10.183, 7.248], [6.48, 2.259, 6.457], [1.499, 9.856, 11.2], [10.131, 0.107, 7.678], [10.202, 5.732, 6.752], [7.488, 5.794, 15.664], [7.892, 6.78, 6.04], [8.597, 5.654, 6.984], [3.987, 2.076, 7.267], [8.492, 9.428, 5.801], [9.224, 6.076, 10.821], [1.43, 4.79, 11.72], [3.58, 6.441, 10.004], [8.559, 3.371, 10.7], [5.31, 1.259, 6.898], [0.48, 10.253, 5.243], [3.778, 2.079, 9.891], [3.064, 2.584, 8.465], [1.334, 0.072, 9.776], [4.311, 7.609, 12.106], [2.675, 5.5, 9.1], [2.99, 7.164, 11.34], [2.437, 3.683, 15.935], [8.592, 0.56, 17.66], [6.053, 2.916, 19.379], [1.963, 9.296, 21.973], [9.221, 8.457, 17.138], [5.127, 9.034, 16.334], [3.836, 7.723, 19.61], [8.962, 9.296, 21.971], [8.881, 9.842, 19.192], [2.036, 6.972, 19.733], [3.713, 8.97, 23.785], [1.703, 6.046, 17.961], [9.003, 2.691, 15.752], [0.098, 0.158, 20.012], [1.959, 1.323, 21.771], [0.409, 4.414, 18.429], [0.192, 8.002, 19.609], [3.503, 5.176, 20.108], [5.462, 4.044, 21.971], [6.513, 3.484, 16.8], [8.963, 4.048, 21.975], [5.741, 7.121, 19.483], [1.384, 3.048, 19.379], [3.712, 1.277, 23.726], [0.211, 6.529, 23.736], [3.714, 10.409, 22.255], [5.653, 5.471, 18.168], [7.213, 6.528, 23.731], [1.964, 4.048, 21.97], [5.951, 8.144, 17.834], [7.192, 0.114, 20.029], [3.713, 2.075, 18.784], [5.386, 0.895, 19.33], [0.215, 3.718, 23.784], [7.718, 8.113, 19.671], [5.462, 7.824, 23.361], [0.211, 10.411, 22.256], [5.567, 5.286, 15.972], [7.211, 3.718, 23.786], [8.985, 5.658, 18.064], [0.212, 8.972, 23.784], [8.96, 1.324, 21.774], [0.275, 5.437, 20.168], [4.291, 3.938, 18.825], [1.145, 8.591, 15.095], [3.214, 8.976, 16.725], [7.47, 4.066, 18.49], [9.139, 6.76, 19.78], [8.962, 7.824, 23.362], [8.964, 6.575, 21.777], [3.714, 6.528, 23.733], [5.462, 2.572, 23.361], [5.46, 1.323, 21.775], [0.212, 1.278, 23.728], [1.954, 1.153, 19.56], [7.21, 8.969, 23.786], [3.693, 0.043, 20.126], [5.46, 6.571, 21.778], [4.61, 6.995, 15.686], [8.962, 2.573, 23.36], [1.961, 7.825, 23.365], [10.356, 0.386, 15.472], [7.308, 5.451, 20.089], [0.213, 5.163, 22.262], [5.463, 9.294, 21.969], [3.713, 5.162, 22.26], [7.213, 1.277, 23.732], [10.112, 1.662, 17.027], [7.213, 5.16, 22.259], [1.961, 6.575, 21.78], [1.962, 2.573, 23.357], [7.214, 10.411, 22.258], [3.712, 3.719, 23.785], [2.357, 4.864, 14.823], [1.031, 3.415, 16.69], [10.407, 4.467, 12.339], [9.934, 9.1, 15.487], [8.723, 8.21, 14.406], [2.427, 0.128, 12.287], [2.195, 6.935, 15.898], [5.561, 0.37, 17.358], [9.27, 3.142, 18.434], [2.148, 0.025, 15.659], [7.041, 1.536, 15.752], [9.132, 4.46, 14.626], [5.323, 3.934, 11.422], [8.886, 6.777, 16.462], [3.448, 3.553, 13.601], [6.349, 3.853, 12.948], [2.857, 2.388, 15.032], [5.014, 4.41, 14.174], [4.382, 1.9, 12.503], [1.396, 0.791, 17.64]]}, "structure_after_r2SCAN": {"cell_angstrom": [10.5, 10.5, 29.0], "elements": "Si O O O O Si Si O O O Si O Si O O Si Si O Si Si O O O O O O O Si O O Si O O O O O O O Si O Si Si O O Si O Si O O O O Si O O O O Si O O O Si O O Si O O Si O O Si Si Si O O O O Hf O O Hf Hf O O O O O Hf O O O O O Hf O O O Hf O O O O O O Hf O O Hf Hf Hf O O O O O Hf O O Hf Hf Hf O O Hf O O Hf O O O O Hf Hf O O Hf O Hf O Hf Hf O Hf Hf O O O O Ga O O Gd O O Gd Gd Gd O Ga Ga Ga O O O O", "tags": "11111010010010001101010101001101001111001001101010010010000111100101101111211121121112111212112221221111212212122111111222222121212211222212222211111111111111111111", "positions_angstrom": [[8.966, 4.678, 11.503], [6.7, 7.944, 12.485], [2.089, 8.352, 10.824], [3.662, 4.079, 16.714], [10.362, 5.887, 15.526], [1.683, 9.349, 5.937], [9.094, 7.076, 9.566], [3.358, 4.165, 8.532], [4.925, 0.256, 5.694], [8.679, 8.525, 10.223], [9.61, 0.079, 6.121], [5.833, 0.377, 8.161], [4.967, 2.4, 10.906], [0.012, 7.313, 8.813], [5.95, 8.423, 5.365], [5.747, 9.278, 8.431], [7.965, 2.004, 10.009], [2.365, 3.512, 12.04], [7.364, 8.308, 6.209], [4.038, 0.272, 12.83], [2.105, 6.207, 7.78], [7.072, 2.371, 13.694], [8.967, 1.576, 5.943], [7.908, 4.856, 12.708], [4.511, 8.769, 7.486], [5.661, 8.672, 9.938], [7.072, 8.589, 7.792], [4.584, 9.181, 5.891], [0.039, 9.693, 11.772], [4.127, 10.36, 14.361], [1.116, 0.447, 8.242], [5.168, 10.07, 11.933], [8.209, 4.13, 6.633], [3.106, 8.949, 5.214], [6.672, 9.513, 14.789], [2.074, 6.152, 12.252], [8.807, 0.695, 10.425], [6.408, 1.79, 10.424], [8.014, 2.541, 6.865], [8.266, 6.064, 8.533], [7.54, 8.83, 13.595], [0.682, 6.831, 7.408], [0.907, 7.991, 6.33], [8.146, 9.948, 12.567], [5.511, 8.544, 11.564], [1.533, 2.036, 8.227], [9.021, 9.806, 11.22], [8.243, 2.182, 8.437], [1.411, 4.985, 10.056], [2.145, 10.183, 7.248], [6.48, 2.259, 6.457], [1.522, 9.808, 11.18], [10.131, 0.107, 7.678], [10.202, 5.732, 6.752], [7.496, 5.681, 15.513], [7.892, 6.78, 6.04], [8.597, 5.654, 6.984], [3.987, 2.076, 7.267], [8.492, 9.428, 5.801], [9.215, 6.091, 10.823], [1.442, 4.749, 11.677], [3.606, 6.402, 10.021], [8.572, 3.377, 10.654], [5.31, 1.259, 6.898], [0.48, 10.253, 5.243], [3.791, 2.034, 9.85], [3.064, 2.584, 8.465], [1.366, 0.046, 9.764], [4.27, 7.656, 12.113], [2.675, 5.5, 9.1], [2.983, 7.134, 11.338], [2.42, 3.55, 15.765], [8.603, 0.422, 17.518], [6.07, 2.784, 19.152], [1.967, 9.158, 21.746], [9.264, 8.364, 16.986], [5.117, 8.915, 16.2], [3.846, 7.558, 19.403], [8.965, 9.158, 21.745], [8.882, 9.699, 19.029], [2.042, 6.837, 19.531], [3.717, 8.832, 23.559], [1.713, 5.896, 17.778], [9.0, 2.516, 15.6], [0.111, 0.021, 19.8], [1.962, 1.185, 21.545], [0.394, 4.301, 18.226], [0.196, 7.857, 19.421], [3.505, 5.027, 19.901], [5.466, 3.906, 21.745], [6.521, 3.377, 16.597], [8.967, 3.91, 21.748], [5.755, 6.979, 19.302], [1.328, 2.888, 19.133], [3.715, 1.139, 23.499], [0.215, 6.391, 23.509], [3.717, 10.27, 22.028], [5.655, 5.338, 17.976], [7.216, 6.39, 23.504], [1.967, 3.909, 21.743], [5.959, 7.982, 17.65], [7.18, -0.035, 19.835], [3.708, 1.97, 18.664], [5.386, 0.79, 19.188], [0.218, 3.58, 23.558], [7.721, 7.97, 19.481], [5.466, 7.685, 23.135], [0.215, 10.272, 22.029], [5.585, 5.196, 15.828], [7.214, 3.58, 23.56], [8.98, 5.537, 17.859], [0.215, 8.833, 23.558], [8.964, 1.186, 21.548], [0.27, 5.298, 19.956], [4.304, 3.812, 18.627], [1.17, 8.491, 14.841], [3.198, 8.838, 16.567], [7.468, 3.948, 18.291], [9.148, 6.629, 19.573], [8.965, 7.686, 23.135], [8.967, 6.437, 21.551], [3.717, 6.389, 23.507], [5.465, 2.434, 23.134], [5.463, 1.185, 21.548], [0.215, 1.139, 23.501], [1.958, 1.025, 19.371], [7.214, 8.831, 23.559], [3.694, -0.096, 19.917], [5.464, 6.433, 21.551], [4.638, 6.891, 15.504], [8.966, 2.434, 23.134], [1.965, 7.687, 23.138], [10.34, 0.28, 15.315], [7.313, 5.316, 19.88], [0.216, 5.024, 22.036], [5.467, 9.156, 21.743], [3.717, 5.023, 22.033], [7.216, 1.138, 23.505], [10.11, 1.526, 16.901], [7.216, 5.022, 22.033], [1.964, 6.437, 21.554], [1.966, 2.434, 23.131], [7.217, 10.272, 22.031], [3.716, 3.58, 23.558], [2.342, 4.715, 14.632], [0.988, 3.298, 16.472], [10.421, 4.438, 12.276], [9.975, 8.988, 15.321], [8.76, 8.018, 14.281], [2.514, 0.012, 12.258], [2.207, 6.82, 15.716], [5.546, 0.227, 17.228], [9.251, 3.033, 18.223], [2.155, -0.077, 15.489], [7.048, 1.389, 15.588], [9.238, 4.325, 14.54], [5.314, 3.912, 11.338], [8.879, 6.699, 16.285], [3.462, 3.453, 13.468], [6.376, 3.78, 12.864], [2.855, 2.255, 14.87], [5.026, 4.306, 14.066], [4.392, 1.848, 12.42], [1.412, 0.677, 17.455]]}, "run_times": ["melt and quench of 2 cells with the learned potential PET-MAD, 64 runs (164 atoms): 2,057 to 6,006 s each on 4 vCPUs (AMD EPYC, Intel Xeon).", "r²SCAN relaxation in VASP, 128 runs (164 atoms): 803 to 10,857 s each on 16 vCPUs (AMD EPYC, Intel Xeon).", "HSE06 single point in VASP, 4 runs (164 atoms): 1,574 to 2,315 s each on 16 vCPUs (AMD EPYC, Intel Xeon)."]}